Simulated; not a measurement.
{"material": "CoAl on c-BN(110)", "family": "contacts to nitride semiconductors", "design": {"semiconductor": "c-BN", "face": "(110)", "contact": "CoAl"}, "name": "CoAl on c-BN(110)", "semiconductor": "c-BN", "semiconductor_face": "(110)", "contact": "CoAl", "contact_structure": "CsCl type", "contact_space_group": "Pm-3m", "spin": "none, so any magnetic order is left out", "terminating_element": null, "segregated_element": null, "method": "Periodic cells of alternating semiconductor and contact, each with two interfaces and its own orientation of the contact, which takes the strain. The learned potential PET-MAD chose each cell's endings and arrangement. Our DFT code then relaxed all but the semiconductor's middle in r²SCAN (PAW, 480 eV). A barrier joins r²SCAN's Fermi level to the bulk's HSE06 band edges through the electrostatic potential in that middle, with spin–orbit coupling in the valence edge. It and the interface energy are means of the cell's two interfaces. The interface energy is against the bulk semiconductor and the strained contact, whose strain energy is the learned potential's, at the chemical potentials given, which are in the middle of any range that is left free, and against the pure element for any added atoms. That with no reservoir has each cell at the potentials that favour it least, of those that the two crystals allow. A relaxation has settled once its forces are under 0.12 eV/Å and the next step promises under 0.03 eV, or once they are under 0.35 eV/Å and two steps have gained under 0.03 eV.", "check_against_measurements": {"summary": "This method failed its comparison with measurements on such contacts. Against published electron barriers of 13 contacts on GaN and AlN, it was 1.16 eV off (root mean square), though studies of n-type and p-type layers differ by more than that among themselves. Within one study, the difference between two contacts was 1.00 eV off, which is worse than the 0.42 eV of predicting none. AlGaN₂, BN, most compounds and interface energies are unchecked. That comparison came before the search was made to favour stoichiometric faces, and a rerun of most of its cases was still worse than predicting none. The calculated gaps of GaN and AlN are 3.15 and 5.61 eV, against a measured 3.43 (Liu et al., MRS Proceedings) and 6.02 (Physical Review B 82, 075208, 2010). So these values are this method's, and aren't known to be a real contact's.", "properties": {}}, "notes": ["every interface is clean and at 0 K; the search lets the outer 3 to 4 Å of each crystal mix, which for a reactive metal can take up most or all of the contact, as that may be only 11 Å thick", "the search is short and can miss the lowest arrangement, and the barriers have no image lowering or band bending", "the k-mesh is shifted to leave out the zone's centre, so states at a band's very edge aren't sampled; a negative barrier means that the Fermi level lies in the band, and its size is rough", "VASP supplied the band edges' small steps from the k-mesh to the true extrema, and the spin–orbit shift", "in choosing the cells, any more or less N than a stoichiometric face has was priced at whichever end of the semiconductor's range of chemical potentials favours it least"], "electron_barrier_eV": 2.71, "hole_barrier_eV": 3.07, "hse06_band_gap_eV": 5.78, "interface_energy_J_per_m2": 3.71, "interface_energy_with_no_reservoir_J_per_m2": 4.13, "values_are": "means over the cells", "cells_without_a_result": 0, "barrier_standard_error_eV": 0.16, "barrier_standard_error_is": "from the 0.27 eV by which such a contact's cells usually scatter", "chemical_potentials_against_the_elements_eV": {"B": -1.32, "N": -1.32, "Co": -0.54, "Al": -0.54}, "cells": [{"contact_face": "(100)", "contact_strains_percent": [1.1, -4.6], "area_angstrom2": 46.2, "formula": "Al30B80Co24N80", "electron_barrier_eV": 2.75, "hole_barrier_eV": 3.03, "interface_energy_J_per_m2": 3.71, "k_mesh": [4, 4, 1], "largest_force_eV_per_angstrom": 0.062, "relaxation_settled": true, "thickest_mixed_layer_angstrom": 0.0, "contact_atoms": 54, "contact_atoms_over_3.6_angstrom_from_the_semiconductors": 36, "structure_from_the_learned_potential": {"lattice_angstrom": [[-5.11, 3.613, 0.0], [-2.555, -7.227, 0.0], [-0.009, 1.812, 34.703]], "species": ["Al", "Al", "Al", "Al", "Al", "Al", "Co", "Co", "Co", "Co", "Co", "Co", "Al", "Al", "Al", "Al", "Al", "Al", "N", "N", "B", "N", "N", "B", "N", "B", "B", "B", "B", "N", "N", "N", "B", "N", "B", "N", "B", "B", "N", "N", "N", "B", "N", "B", "B", "N", "B", "B", "B", "B", "N", "B", "B", "N", "N", "B", "N", "N", "N", "B", "N", "N", "B", "N", "N", "B", "B", "B", "N", "N", "N", "N", "N", "B", "B", "B", "B", "B", "N", "N", "N", "N", "N", "B", "B", "B", "B", "B", "N", "N", "N", "N", "N", "B", "B", "B", "B", "B", "N", "N", "N", "N", "N", "B", "B", "B", "B", "B", "N", "N", "N", "N", "N", "B", "B", "B", "B", "B", "N", "N", "N", "N", "N", "B", "B", "B", "B", "B", "B", "N", "N", "N", "B", "B", "N", "N", "B", "B", "N", "B", "N", "B", "B", "N", "B", "N", "N", "B", "B", "B", "B", "N", "B", "B", "N", "N", "N", "N", "B", "N", "B", "N", "B", "B", "N", "N", "N", "B", "B", "B", "B", "N", "B", "B", "N", "N", "N", "N", "Al", "Al", "Al", "Al", "Al", "Al", "Co", "Co", "Co", "Co", "Co", "Co", "Al", "Al", "Al", "Al", "Al", "Al", "Co", "Co", "Co", "Co", "Co", "Co", "Al", "Al", "Al", "Al", "Al", "Al", "Co", "Co", "Co", "Co", "Co", "Co"], "cartesian_positions_angstrom": [[-1.972, -1.405, -14.492], [-5.806, -0.233, -14.486], [-3.246, 0.995, -14.485], [-4.522, -2.629, -14.481], [-3.242, -5.045, -14.479], [-7.074, -3.817, -14.467], [-5.194, 1.6, -13.07], [-3.899, -0.806, -13.069], [-2.576, -3.227, -13.061], [-5.152, -4.43, -13.04], [-1.334, 0.38, -12.954], [-6.416, -2.032, -12.922], [-3.156, -4.959, -11.622], [-3.25, 1.002, -11.617], [-4.515, -2.68, -11.577], [-2.146, -1.432, -11.549], [-7.184, -3.929, -11.506], [-5.687, -0.148, -11.493], [-2.54, -0.975, -9.604], [-5.166, -0.917, -9.61], [-3.85, -1.798, -9.6], [-2.58, -4.634, -9.595], [-5.074, 2.718, -9.594], [-3.792, 1.861, -9.519], [-5.072, -4.55, -9.494], [-1.243, -1.704, -9.436], [-6.396, -1.671, -9.33], [-3.856, -5.28, -9.272], [-2.565, -0.03, -8.327], [-3.83, 0.862, -8.329], [-3.836, -2.716, -8.32], [-1.266, -2.734, -8.324], [-7.652, -3.635, -8.302], [-6.378, -2.742, -8.312], [-5.102, -0.006, -8.307], [-1.282, 0.847, -8.302], [-2.565, -3.575, -8.298], [-5.09, -3.62, -8.28], [-2.556, -0.918, -7.036], [-2.558, -4.516, -7.036], [-5.103, 2.689, -7.032], [-3.826, 1.783, -7.011], [-5.11, -0.913, -7.028], [-3.831, -1.817, -7.008], [-1.279, -1.81, -7.001], [-5.109, -4.53, -7.005], [-6.383, -1.801, -6.982], [-3.835, -5.425, -6.972], [-2.552, -0.008, -5.741], [-5.106, -0.004, -5.738], [-3.827, 0.891, -5.748], [-2.55, -7.24, -5.737], [-2.553, -3.611, -5.735], [-3.827, -2.714, -5.74], [-1.276, -2.711, -5.746], [-5.106, -3.614, -5.733], [-3.827, -6.332, -5.74], [-6.391, -2.714, -5.742], [-2.55, -0.91, -4.473], [-3.826, -1.805, -4.463], [-5.11, -0.916, -4.471], [-5.11, 2.697, -4.47], [-3.834, 1.8, -4.468], [-2.556, -4.524, -4.472], [-5.116, -4.525, -4.469], [-6.389, -1.808, -4.462], [-1.277, -1.808, -4.463], [-3.834, -5.419, -4.46], [-3.832, -2.71, -3.194], [-3.832, 0.903, -3.194], [-1.278, -2.71, -3.194], [-3.832, -6.323, -3.194], [-6.387, -2.71, -3.194], [-2.555, 0.0, -3.194], [-5.11, -3.613, -3.194], [0.0, 0.0, -3.194], [-2.555, -3.613, -3.194], [-5.11, 0.0, -3.194], [-2.555, -0.903, -1.916], [-5.11, -4.517, -1.916], [-5.11, 2.71, -1.916], [-2.555, -4.517, -1.916], [-5.11, -0.903, -1.916], [-3.832, -5.42, -1.916], [-3.832, -1.807, -1.916], [-6.387, -1.807, -1.916], [-1.278, -1.807, -1.916], [-3.832, 1.807, -1.916], [-3.832, -6.323, -0.639], [-3.832, -2.71, -0.639], [-6.387, -2.71, -0.639], [-1.278, -2.71, -0.639], [-3.832, 0.903, -0.639], [-2.555, -3.613, -0.639], [-2.555, 0.0, -0.639], [-5.11, 0.0, -0.639], [-2.555, -7.227, -0.639], [-5.11, -3.613, -0.639], [-2.555, -4.517, 0.639], [-2.555, -0.903, 0.639], [-5.11, -0.903, 0.639], [-5.11, 2.71, 0.639], [-5.11, -4.517, 0.639], [-1.278, -1.807, 0.639], [-3.832, -5.42, 0.639], [-3.832, 1.807, 0.639], [-6.387, -1.807, 0.639], [-3.832, -1.807, 0.639], [-1.278, -2.71, 1.916], [-3.832, -6.323, 1.916], [-3.832, 0.903, 1.916], [-6.387, -2.71, 1.916], [-3.832, -2.71, 1.916], [-2.555, -7.227, 1.916], [-2.555, -3.613, 1.916], [-5.11, -3.613, 1.916], [-5.11, 0.0, 1.916], [-2.555, 0.0, 1.916], [-5.11, 2.71, 3.194], [-2.555, -4.517, 3.194], [-5.11, -4.517, 3.194], [-5.11, -0.903, 3.194], [-2.555, -0.903, 3.194], [-6.387, -1.807, 3.194], [-1.278, -1.807, 3.194], [-3.832, -1.807, 3.194], [-3.832, 1.807, 3.194], [-3.832, -5.42, 3.194], [-2.555, 0.003, 4.456], [-3.833, 0.899, 4.466], [-6.386, -2.713, 4.474], [-1.282, -2.717, 4.473], [-2.556, -7.219, 4.461], [-2.558, -3.611, 4.463], [-3.836, -2.717, 4.473], [-3.837, -6.324, 4.476], [-5.111, 0.004, 4.464], [-5.11, -3.613, 4.466], [-2.553, -0.907, 5.733], [-3.83, 1.808, 5.73], [-5.11, 2.712, 5.741], [-3.835, -5.41, 5.735], [-6.384, -1.803, 5.738], [-5.11, -4.515, 5.744], [-1.273, -1.806, 5.734], [-2.555, -4.517, 5.744], [-5.112, -0.902, 5.746], [-3.836, -1.806, 5.738], [-2.565, 0.003, 6.963], [-7.658, -3.604, 6.979], [-2.557, -3.605, 6.992], [-3.836, 0.901, 7.006], [-5.112, -3.611, 7.01], [-5.11, -0.01, 7.013], [-6.392, -2.71, 7.023], [-3.834, -6.324, 7.028], [-3.836, -2.716, 7.029], [-1.275, -2.717, 7.024], [-3.822, 1.811, 8.283], [-2.565, -0.944, 8.295], [-3.85, -5.371, 8.288], [-5.104, 2.693, 8.308], [-1.269, -1.814, 8.298], [-6.391, -1.804, 8.301], [-5.12, -4.514, 8.316], [-5.121, -0.936, 8.322], [-2.551, -4.528, 8.313], [-3.85, -1.825, 8.326], [-2.582, 0.156, 9.264], [-2.569, -7.079, 9.324], [-2.531, -3.509, 9.439], [-3.802, 0.879, 9.493], [-5.071, 0.053, 9.524], [-5.132, -3.585, 9.591], [-1.247, -2.7, 9.583], [-1.303, 0.805, 9.587], [-3.821, -2.765, 9.604], [-6.453, -2.708, 9.602], [-6.976, -1.94, 11.482], [-0.806, -2.119, 11.494], [-3.434, -3.232, 11.538], [-5.8, -4.476, 11.565], [-4.537, -0.796, 11.607], [-1.884, 0.47, 11.611], [-5.147, 3.395, 12.913], [-2.621, -1.419, 12.948], [-3.885, 0.996, 13.032], [-5.187, -2.605, 13.059], [-3.865, -5.027, 13.055], [-1.369, -3.813, 13.064], [-5.806, 1.609, 14.458], [-1.973, 0.381, 14.469], [-5.809, -4.428, 14.473], [-4.532, -0.805, 14.476], [-7.093, -2.034, 14.477], [-3.258, -3.205, 14.484], [-2.61, -1.413, 15.916], [-6.451, -0.208, 15.92], [-5.174, -2.618, 15.923], [-3.888, -5.03, 15.918], [-5.171, 3.4, 15.917], [-3.894, 0.996, 15.917], [-1.979, 0.393, 17.347], [-5.809, 1.595, 17.347], [-4.531, -0.812, 17.347], [-3.256, -3.22, 17.348], [-7.087, -2.018, 17.348], [-5.809, -4.426, 17.348], [-2.61, -1.418, 18.776], [-6.448, -0.215, 18.777], [-5.171, -2.618, 18.777], [-3.887, -5.027, 18.779], [-5.173, 3.404, 18.775], [-3.895, 0.994, 18.772]]}, "structure_relaxed_in_r2scan": {"lattice_angstrom": [[-5.11, 3.613, 0.0], [-2.555, -7.227, 0.0], [0.001, 1.8, 34.695]], "species": ["Al", "Al", "Al", "Al", "Al", "Al", "Co", "Co", "Co", "Co", "Co", "Co", "Al", "Al", "Al", "Al", "Al", "Al", "N", "N", "B", "N", "N", "B", "N", "B", "B", "B", "B", "N", "N", "N", "B", "N", "B", "N", "B", "B", "N", "N", "N", "B", "N", "B", "B", "N", "B", "B", "B", "B", "N", "B", "B", "N", "N", "B", "N", "N", "N", "B", "N", "N", "B", "N", "N", "B", "B", "B", "N", "N", "N", "N", "N", "B", "B", "B", "B", "B", "N", "N", "N", "N", "N", "B", "B", "B", "B", "B", "N", "N", "N", "N", "N", "B", "B", "B", "B", "B", "N", "N", "N", "N", "N", "B", "B", "B", "B", "B", "N", "N", "N", "N", "N", "B", "B", "B", "B", "B", "N", "N", "N", "N", "N", "B", "B", "B", "B", "B", "B", "N", "N", "N", "B", "B", "N", "N", "B", "B", "N", "B", "N", "B", "B", "N", "B", "N", "N", "B", "B", "B", "B", "N", "B", "B", "N", "N", "N", "N", "B", "N", "B", "N", "B", "B", "N", "N", "N", "B", "B", "B", "B", "N", "B", "B", "N", "N", "N", "N", "Al", "Al", "Al", "Al", "Al", "Al", "Co", "Co", "Co", "Co", "Co", "Co", "Al", "Al", "Al", "Al", "Al", "Al", "Co", "Co", "Co", "Co", "Co", "Co", "Al", "Al", "Al", "Al", "Al", "Al", "Co", "Co", "Co", "Co", "Co", "Co"], "cartesian_positions_angstrom": [[-1.973, -1.281, -14.454], [-5.803, -0.096, -14.45], [-3.255, 1.124, -14.456], [-4.516, -2.502, -14.453], [-3.242, -4.914, -14.44], [-7.078, -3.694, -14.427], [-5.194, 1.73, -13.04], [-3.905, -0.677, -13.047], [-2.574, -3.108, -13.043], [-5.16, -4.302, -13.021], [-1.333, 0.52, -12.912], [-6.411, -1.903, -12.889], [-3.148, -4.822, -11.594], [-3.264, 1.118, -11.605], [-4.494, -2.545, -11.586], [-2.132, -1.327, -11.53], [-7.169, -3.816, -11.469], [-5.692, 0.008, -11.395], [-2.538, -0.948, -9.588], [-5.183, -0.89, -9.586], [-3.853, -1.77, -9.623], [-2.587, -4.617, -9.587], [-5.065, 2.737, -9.581], [-3.79, 1.844, -9.573], [-5.074, -4.553, -9.487], [-1.234, -1.725, -9.517], [-6.402, -1.662, -9.347], [-3.863, -5.27, -9.273], [-2.568, -0.016, -8.347], [-3.834, 0.88, -8.318], [-3.836, -2.699, -8.316], [-1.272, -2.71, -8.318], [-7.651, -3.62, -8.324], [-6.38, -2.716, -8.301], [-5.11, 0.018, -8.315], [-1.279, 0.867, -8.292], [-2.569, -3.56, -8.317], [-5.091, -3.6, -8.304], [-2.555, -0.908, -7.029], [-2.558, -4.507, -7.027], [-5.104, 2.707, -7.029], [-3.831, 1.796, -7.034], [-5.111, -0.9, -7.022], [-3.83, -1.801, -7.032], [-1.278, -1.799, -7.025], [-5.11, -4.516, -7.002], [-6.383, -1.789, -6.997], [-3.839, -5.415, -6.988], [-2.557, -0.005, -5.753], [-5.108, 0.002, -5.748], [-3.831, 0.899, -5.749], [-2.551, -7.232, -5.75], [-2.557, -3.605, -5.745], [-3.834, -2.708, -5.747], [-1.278, -2.709, -5.75], [-5.11, -3.614, -5.741], [-3.83, -6.327, -5.741], [-6.389, -2.707, -5.745], [-2.554, -0.905, -4.471], [-3.833, -1.806, -4.471], [-5.111, -0.902, -4.47], [-5.109, 2.709, -4.471], [-3.832, 1.804, -4.472], [-2.556, -4.516, -4.47], [-5.111, -4.517, -4.465], [-6.388, -1.804, -4.466], [-1.277, -1.807, -4.471], [-3.833, -5.42, -4.464], [-3.832, -2.71, -3.194], [-3.832, 0.903, -3.194], [-1.278, -2.71, -3.194], [-3.832, -6.323, -3.194], [-6.387, -2.71, -3.194], [-2.555, 0.0, -3.194], [-5.11, -3.613, -3.194], [0.0, 0.0, -3.194], [-2.555, -3.613, -3.194], [-5.11, 0.0, -3.194], [-2.555, -0.903, -1.916], [-5.11, -4.517, -1.916], [-5.11, 2.71, -1.916], [-2.555, -4.517, -1.916], [-5.11, -0.903, -1.916], [-3.832, -5.42, -1.916], [-3.832, -1.807, -1.916], [-6.387, -1.807, -1.916], [-1.278, -1.807, -1.916], [-3.832, 1.807, -1.916], [-3.832, -6.323, -0.639], [-3.832, -2.71, -0.639], [-6.387, -2.71, -0.639], [-1.278, -2.71, -0.639], [-3.832, 0.903, -0.639], [-2.555, -3.613, -0.639], [-2.555, 0.0, -0.639], [-5.11, 0.0, -0.639], [-2.555, -7.227, -0.639], [-5.11, -3.613, -0.639], [-2.555, -4.517, 0.639], [-2.555, -0.903, 0.639], [-5.11, -0.903, 0.639], [-5.11, 2.71, 0.639], [-5.11, -4.517, 0.639], [-1.278, -1.807, 0.639], [-3.832, -5.42, 0.639], [-3.832, 1.807, 0.639], [-6.387, -1.807, 0.639], [-3.832, -1.807, 0.639], [-1.278, -2.71, 1.916], [-3.832, -6.323, 1.916], [-3.832, 0.903, 1.916], [-6.387, -2.71, 1.916], [-3.832, -2.71, 1.916], [-2.555, -7.227, 1.916], [-2.555, -3.613, 1.916], [-5.11, -3.613, 1.916], [-5.11, 0.0, 1.916], [-2.555, 0.0, 1.916], [-5.11, 2.71, 3.194], [-2.555, -4.517, 3.194], [-5.11, -4.517, 3.194], [-5.11, -0.903, 3.194], [-2.555, -0.903, 3.194], [-6.387, -1.807, 3.194], [-1.278, -1.807, 3.194], [-3.832, -1.807, 3.194], [-3.832, 1.807, 3.194], [-3.832, -5.42, 3.194], [-2.555, 0.0, 4.464], [-3.833, 0.903, 4.465], [-6.388, -2.709, 4.469], [-1.277, -2.711, 4.471], [-2.555, -7.224, 4.466], [-2.556, -3.614, 4.471], [-3.832, -2.711, 4.471], [-3.832, -6.322, 4.47], [-5.11, -0.002, 4.471], [-5.11, -3.613, 4.471], [-2.552, -0.906, 5.742], [-3.832, 1.806, 5.741], [-5.112, 2.712, 5.744], [-3.834, -5.412, 5.746], [-6.385, -1.805, 5.748], [-5.111, -4.515, 5.748], [-1.275, -1.813, 5.751], [-2.555, -4.516, 5.75], [-5.108, -0.906, 5.749], [-3.835, -1.811, 5.753], [-2.561, 0.006, 6.988], [-7.66, -3.597, 6.997], [-2.556, -3.606, 7.025], [-3.832, 0.904, 7.002], [-5.107, -3.608, 7.034], [-5.108, -0.011, 7.035], [-6.388, -2.707, 7.022], [-3.834, -6.313, 7.029], [-3.833, -2.714, 7.03], [-1.272, -2.715, 7.03], [-3.812, 1.819, 8.305], [-2.556, -0.94, 8.292], [-3.845, -5.367, 8.318], [-5.102, 2.703, 8.301], [-1.263, -1.814, 8.324], [-6.389, -1.788, 8.316], [-5.113, -4.507, 8.317], [-5.113, -0.926, 8.32], [-2.549, -4.515, 8.319], [-3.847, -1.822, 8.347], [-2.585, 0.149, 9.273], [-2.569, -7.083, 9.347], [-2.511, -3.531, 9.519], [-3.795, 0.867, 9.488], [-5.068, 0.038, 9.574], [-5.13, -3.578, 9.624], [-1.232, -2.682, 9.583], [-1.308, 0.802, 9.588], [-3.816, -2.754, 9.588], [-6.461, -2.698, 9.586], [-6.97, -1.801, 11.395], [-0.781, -2.013, 11.471], [-3.409, -3.138, 11.531], [-5.771, -4.356, 11.586], [-4.54, -0.693, 11.606], [-1.87, 0.593, 11.596], [-5.133, 3.512, 12.89], [-2.61, -1.291, 12.913], [-3.882, 1.113, 13.022], [-5.182, -2.488, 13.048], [-3.85, -4.919, 13.044], [-1.361, -3.695, 13.042], [-5.799, 1.721, 14.428], [-1.964, 0.501, 14.441], [-5.792, -4.314, 14.454], [-4.531, -0.687, 14.456], [-7.079, -1.908, 14.451], [-3.249, -3.093, 14.455], [-2.602, -1.296, 15.891], [-6.44, -0.088, 15.923], [-5.162, -2.503, 15.917], [-3.882, -4.916, 15.92], [-5.163, 3.517, 15.889], [-3.884, 1.112, 15.91], [-1.967, 0.506, 17.347], [-5.8, 1.715, 17.346], [-4.522, -0.696, 17.348], [-3.244, -3.107, 17.35], [-7.077, -1.898, 17.35], [-5.8, -4.309, 17.349], [-2.604, -1.303, 18.776], [-6.441, -0.097, 18.808], [-5.161, -2.502, 18.787], [-3.88, -4.91, 18.806], [-5.162, 3.524, 18.774], [-3.885, 1.11, 18.779]]}}, {"contact_face": "(111)", "contact_strains_percent": [4.5, -4.0], "area_angstrom2": 55.4, "formula": "Al32B96Co26N96", "electron_barrier_eV": 2.8, "hole_barrier_eV": 2.98, "interface_energy_J_per_m2": 3.71, "rough_electron_barriers_at_the_semiconductors_upper_and_lower_faces_from_the_field_in_its_middle_eV": [3.04, 2.56], "k_mesh": [4, 4, 1], "largest_force_eV_per_angstrom": 0.205, "relaxation_settled": true, "thickest_mixed_layer_angstrom": 0.0, "contact_atoms": 58, "contact_atoms_over_3.6_angstrom_from_the_semiconductors": 36, "structure_from_the_learned_potential": {"lattice_angstrom": [[0.0, 7.227, 0.0], [-7.665, 0.0, 0.0], [-3.297, -2.587, 33.332]], "species": ["Al", "Al", "Al", "Al", "Co", "Co", "Co", "Co", "Al", "Al", "Al", "Al", "Co", "Co", "Co", "Al", "Al", "Al", "Al", "B", "N", "N", "B", "B", "N", "N", "N", "B", "B", "N", "B", "N", "N", "N", "B", "N", "N", "B", "B", "B", "B", "N", "B", "N", "N", "N", "N", "B", "B", "N", "B", "N", "B", "B", "B", "B", "N", "N", "N", "B", "N", "N", "B", "B", "B", "B", "N", "B", "B", "N", "B", "N", "B", "B", "B", "N", "N", "N", "N", "N", "N", "N", "N", "N", "N", "B", "B", "B", "B", "B", "B", "N", "N", "N", "N", "N", "N", "B", "B", "B", "B", "B", "B", "N", "N", "N", "N", "N", "N", "B", "B", "B", "B", "B", "B", "N", "N", "N", "N", "N", "N", "B", "B", "B", "B", "B", "B", "N", "N", "N", "N", "N", "N", "B", "B", "B", "B", "B", "B", "N", "N", "N", "N", "N", "N", "B", "B", "B", "B", "B", "B", "B", "N", "N", "N", "B", "N", "N", "N", "B", "B", "B", "B", "N", "B", "B", "B", "B", "N", "N", "N", "B", "N", "N", "B", "B", "N", "N", "B", "N", "B", "N", "B", "B", "B", "N", "N", "N", "B", "B", "B", "B", "B", "B", "N", "N", "N", "N", "N", "B", "N", "N", "N", "N", "B", "N", "N", "B", "B", "B", "B", "Al", "Al", "Al", "Al", "Co", "Co", "Co", "Al", "Al", "Al", "Al", "Co", "Co", "Co", "Co", "Al", "Al", "Al", "Al", "Co", "Co", "Co", "Co", "Al", "Al", "Al", "Al", "Co", "Co", "Co", "Co", "Al", "Al", "Al", "Al", "Co", "Co", "Co", "Co"], "cartesian_positions_angstrom": [[-0.632, 5.786, -14.165], [-2.55, 2.171, -14.149], [-4.467, 5.786, -14.168], [-6.381, 2.177, -14.096], [-2.549, 7.016, -13.374], [-0.668, 3.402, -13.347], [-4.43, 3.403, -13.349], [-6.383, 6.993, -13.314], [-6.382, 4.607, -12.636], [-0.623, 1.025, -12.554], [-4.476, 1.026, -12.559], [-2.549, 4.682, -12.52], [-0.528, 5.769, -11.604], [-4.574, 5.77, -11.608], [-2.551, 2.124, -11.472], [-2.555, 7.056, -11.106], [-0.608, 3.509, -11.076], [-4.496, 3.512, -11.077], [-6.383, 0.109, -10.943], [-6.382, 1.811, -9.588], [-7.615, 6.272, -9.579], [-5.152, 6.271, -9.586], [-1.254, 5.468, -9.551], [-3.849, 5.462, -9.556], [-0.016, 2.662, -9.532], [-2.558, 2.664, -9.523], [-5.09, 2.666, -9.535], [-1.309, 1.86, -9.456], [-3.802, 1.859, -9.46], [-2.554, 6.264, -9.461], [-6.383, 5.506, -9.332], [-1.267, 4.492, -8.317], [-3.841, 4.492, -8.318], [-1.279, 0.854, -8.312], [-2.555, 3.635, -8.311], [-3.833, 0.855, -8.315], [-6.384, 4.455, -8.311], [-7.655, 0.014, -8.283], [-0.006, 3.58, -8.279], [-5.097, 3.578, -8.278], [-5.118, 0.008, -8.288], [-6.384, 0.889, -8.285], [-2.555, 7.189, -8.259], [-2.56, 2.697, -7.036], [-7.664, 6.307, -7.03], [-5.117, 6.31, -7.027], [-5.113, 2.689, -7.006], [-1.278, 5.413, -7.007], [-3.836, 5.414, -7.008], [-0.007, 2.69, -7.009], [-1.282, 1.796, -6.998], [-2.556, 6.308, -6.994], [-3.834, 1.795, -6.999], [-6.393, 1.79, -6.998], [-6.389, 5.413, -6.988], [-2.555, 3.608, -5.743], [-1.279, 0.896, -5.741], [-3.834, 4.505, -5.751], [-6.388, 4.506, -5.748], [-0.002, -0.008, -5.73], [-3.837, 0.897, -5.742], [-1.279, 4.505, -5.752], [-7.668, 3.607, -5.734], [-5.107, 3.605, -5.728], [-5.113, -0.002, -5.73], [-2.557, -0.004, -5.724], [-6.393, 0.894, -5.738], [-1.28, 5.416, -4.462], [-3.831, 5.417, -4.462], [-2.558, 2.711, -4.475], [-1.278, 1.809, -4.456], [-5.111, 6.318, -4.47], [-3.835, 1.808, -4.456], [-6.388, 5.415, -4.458], [-6.389, 1.802, -4.456], [-0.003, 6.316, -4.467], [-0.0, 2.711, -4.47], [-5.115, 2.708, -4.466], [-2.556, 6.322, -4.464], [-1.278, 4.517, -3.194], [-1.278, 0.903, -3.194], [-6.387, 4.517, -3.194], [-6.387, 0.903, -3.194], [-3.832, 4.517, -3.194], [-3.832, 0.903, -3.194], [0.0, 0.0, -3.194], [0.0, 3.613, -3.194], [-5.11, 0.0, -3.194], [-5.11, 3.613, -3.194], [-2.555, 0.0, -3.194], [-2.555, 3.613, -3.194], [0.0, 6.323, -1.916], [0.0, 2.71, -1.916], [-5.11, 6.323, -1.916], [-5.11, 2.71, -1.916], [-2.555, 6.323, -1.916], [-2.555, 2.71, -1.916], [-6.387, 1.807, -1.916], [-6.387, 5.42, -1.916], [-3.832, 1.807, -1.916], [-3.832, 5.42, -1.916], [-1.278, 1.807, -1.916], [-1.278, 5.42, -1.916], [-6.387, 0.903, -0.639], [-6.387, 4.517, -0.639], [-3.832, 0.903, -0.639], [-3.832, 4.517, -0.639], [-1.278, 0.903, -0.639], [-1.278, 4.517, -0.639], [-5.11, 3.613, -0.639], [-5.11, 7.227, -0.639], [-2.555, 3.613, -0.639], [-2.555, 7.227, -0.639], [0.0, 3.613, -0.639], [0.0, 7.227, -0.639], [-5.11, 2.71, 0.639], [-5.11, 6.323, 0.639], [-2.555, 2.71, 0.639], [-2.555, 6.323, 0.639], [-7.665, 2.71, 0.639], [-7.665, 6.323, 0.639], [-3.832, 5.42, 0.639], [-3.832, 1.807, 0.639], [-1.278, 5.42, 0.639], [-1.278, 1.807, 0.639], [-6.387, 5.42, 0.639], [-6.387, 1.807, 0.639], [-3.832, 4.517, 1.916], [-3.832, 0.903, 1.916], [-1.278, 4.517, 1.916], [-1.278, 0.903, 1.916], [-6.387, 4.517, 1.916], [-6.387, 0.903, 1.916], [-2.555, 0.0, 1.916], [-2.555, 3.613, 1.916], [0.0, 0.0, 1.916], [0.0, 3.613, 1.916], [-5.11, 0.0, 1.916], [-5.11, 3.613, 1.916], [-2.555, 6.323, 3.194], [-2.555, 2.71, 3.194], [0.0, 6.323, 3.194], [0.0, 2.71, 3.194], [-5.11, 6.323, 3.194], [-5.11, 2.71, 3.194], [-1.278, 1.807, 3.194], [-1.278, 5.42, 3.194], [-6.387, 1.807, 3.194], [-6.387, 5.42, 3.194], [-3.832, 1.807, 3.194], [-3.832, 5.42, 3.194], [-7.666, 3.61, 4.456], [-6.384, 0.901, 4.462], [-3.836, 4.517, 4.468], [-6.396, 4.522, 4.471], [0.004, 0.0, 4.461], [-1.276, 0.904, 4.465], [-3.829, 0.898, 4.463], [-1.28, 4.511, 4.462], [-2.551, -0.003, 4.465], [-5.107, -0.003, 4.465], [-2.561, 3.612, 4.462], [-5.114, 3.619, 4.459], [-7.666, 2.702, 5.734], [-6.385, 1.8, 5.721], [-3.832, 5.41, 5.738], [-1.283, 1.803, 5.729], [-6.386, 5.425, 5.738], [-2.56, 2.704, 5.752], [-0.009, 6.317, 5.751], [-2.558, 6.312, 5.749], [-1.283, 5.413, 5.729], [-5.114, 2.704, 5.744], [-5.106, 6.314, 5.751], [-3.836, 1.797, 5.734], [-7.664, 3.614, 6.961], [-3.836, 4.506, 7.018], [-1.286, 0.893, 7.006], [-0.003, 0.006, 7.007], [-6.386, 0.895, 7.002], [-2.555, -0.012, 7.015], [-6.395, 4.516, 7.021], [-2.56, 3.606, 7.022], [-5.112, -0.009, 7.018], [-5.11, 3.608, 7.014], [-3.833, 0.886, 7.015], [-1.274, 4.508, 7.016], [-0.002, 2.661, 8.259], [-6.366, 1.801, 8.259], [-1.298, 1.796, 8.265], [-3.835, 5.418, 8.284], [-6.391, 5.421, 8.305], [-1.275, 5.415, 8.292], [-3.831, 1.782, 8.31], [-2.54, 6.282, 8.325], [-5.107, 2.695, 8.315], [-5.122, 6.294, 8.328], [-2.561, 2.693, 8.321], [-7.668, 6.319, 8.335], [-7.672, 3.711, 9.255], [-6.378, 0.942, 9.524], [-3.815, 0.857, 9.534], [-1.286, 0.933, 9.531], [-3.842, 4.525, 9.534], [-7.658, 0.137, 9.533], [-6.456, 4.426, 9.564], [-1.226, 4.427, 9.575], [-2.546, -0.006, 9.577], [-5.101, 3.661, 9.582], [-2.582, 3.666, 9.579], [-5.11, 0.025, 9.597], [-0.096, 5.435, 10.983], [-2.287, 1.678, 11.003], [-5.625, 1.747, 11.074], [-3.905, 5.632, 11.089], [-3.925, 3.143, 11.786], [-5.853, 6.675, 11.861], [-1.998, 6.66, 11.903], [-1.989, 4.265, 12.623], [-5.855, 4.277, 12.622], [-0.099, 0.67, 12.674], [-3.93, 0.6, 12.726], [-2.026, 1.863, 13.416], [-0.094, 5.472, 13.418], [-5.836, 1.865, 13.432], [-3.927, 5.47, 13.498], [-0.096, 3.086, 14.19], [-3.928, 3.082, 14.249], [-5.855, 6.694, 14.291], [-2.002, 6.697, 14.309], [-3.934, 0.677, 15.126], [-2.003, 4.285, 15.076], [-0.093, 0.711, 15.107], [-5.854, 4.286, 15.072], [-2.013, 1.914, 15.881], [-0.099, 5.524, 15.892], [-5.847, 1.922, 15.897], [-3.927, 5.516, 15.912], [-5.85, 6.743, 16.729], [-3.925, 3.131, 16.713], [-2.01, 6.748, 16.74], [-0.102, 3.135, 16.707], [-3.934, 0.743, 17.541], [-2.011, 4.358, 17.538], [-0.093, 0.75, 17.535], [-5.849, 4.358, 17.519], [-0.107, 5.59, 18.358], [-5.846, 1.981, 18.344], [-3.922, 5.588, 18.362], [-2.015, 1.955, 18.323]]}, "structure_relaxed_in_r2scan": {"lattice_angstrom": [[0.0, 7.227, 0.0], [-7.665, 0.0, 0.0], [-3.281, -2.453, 33.392]], "species": ["Al", "Al", "Al", "Al", "Co", "Co", "Co", "Co", "Al", "Al", "Al", "Al", "Co", "Co", "Co", "Al", "Al", "Al", "Al", "B", "N", "N", "B", "B", "N", "N", "N", "B", "B", "N", "B", "N", "N", "N", "B", "N", "N", "B", "B", "B", "B", "N", "B", "N", "N", "N", "N", "B", "B", "N", "B", "N", "B", "B", "B", "B", "N", "N", "N", "B", "N", "N", "B", "B", "B", "B", "N", "B", "B", "N", "B", "N", "B", "B", "B", "N", "N", "N", "N", "N", "N", "N", "N", "N", "N", "B", "B", "B", "B", "B", "B", "N", "N", "N", "N", "N", "N", "B", "B", "B", "B", "B", "B", "N", "N", "N", "N", "N", "N", "B", "B", "B", "B", "B", "B", "N", "N", "N", "N", "N", "N", "B", "B", "B", "B", "B", "B", "N", "N", "N", "N", "N", "N", "B", "B", "B", "B", "B", "B", "N", "N", "N", "N", "N", "N", "B", "B", "B", "B", "B", "B", "B", "N", "N", "N", "B", "N", "N", "N", "B", "B", "B", "B", "N", "B", "B", "B", "B", "N", "N", "N", "B", "N", "N", "B", "B", "N", "N", "B", "N", "B", "N", "B", "B", "B", "N", "N", "N", "B", "B", "B", "B", "B", "B", "N", "N", "N", "N", "N", "B", "N", "N", "N", "N", "B", "N", "N", "B", "B", "B", "B", "Al", "Al", "Al", "Al", "Co", "Co", "Co", "Al", "Al", "Al", "Al", "Co", "Co", "Co", "Co", "Al", "Al", "Al", "Al", "Co", "Co", "Co", "Co", "Al", "Al", "Al", "Al", "Co", "Co", "Co", "Co", "Al", "Al", "Al", "Al", "Co", "Co", "Co", "Co"], "cartesian_positions_angstrom": [[-0.645, 5.711, -14.206], [-2.557, 2.104, -14.203], [-4.466, 5.71, -14.212], [-6.387, 2.105, -14.142], [-2.556, 6.964, -13.411], [-0.679, 3.349, -13.392], [-4.432, 3.35, -13.394], [-6.387, 6.942, -13.342], [-6.387, 4.568, -12.665], [-0.653, 1.0, -12.615], [-4.458, 1.0, -12.617], [-2.556, 4.642, -12.575], [-0.554, 5.759, -11.673], [-4.557, 5.762, -11.671], [-2.556, 2.118, -11.449], [-2.555, 7.059, -11.137], [-0.593, 3.508, -11.115], [-4.517, 3.509, -11.116], [-6.388, 0.113, -10.967], [-6.387, 1.806, -9.615], [-7.611, 6.304, -9.569], [-5.162, 6.304, -9.571], [-1.251, 5.491, -9.594], [-3.859, 5.49, -9.594], [-0.015, 2.677, -9.542], [-2.556, 2.692, -9.518], [-5.095, 2.679, -9.542], [-1.316, 1.874, -9.501], [-3.795, 1.873, -9.503], [-2.555, 6.285, -9.481], [-6.387, 5.532, -9.345], [-1.26, 4.515, -8.332], [-3.847, 4.516, -8.33], [-1.284, 0.877, -8.321], [-2.554, 3.661, -8.335], [-3.828, 0.878, -8.322], [-6.386, 4.484, -8.309], [-7.656, 0.027, -8.301], [-0.009, 3.594, -8.306], [-5.099, 3.593, -8.306], [-5.12, 0.026, -8.302], [-6.388, 0.91, -8.277], [-2.557, 7.202, -8.28], [-2.555, 2.718, -7.037], [-7.664, 6.322, -7.024], [-5.11, 6.323, -7.024], [-5.106, 2.705, -7.016], [-1.274, 5.419, -7.03], [-3.837, 5.418, -7.03], [-0.003, 2.705, -7.016], [-1.282, 1.81, -7.023], [-2.556, 6.314, -7.005], [-3.828, 1.811, -7.023], [-6.387, 1.806, -7.018], [-6.387, 5.428, -6.996], [-2.556, 3.614, -5.753], [-1.278, 0.9, -5.748], [-3.836, 4.512, -5.753], [-6.388, 4.514, -5.746], [0.002, 0.002, -5.744], [-3.831, 0.901, -5.75], [-1.275, 4.512, -5.752], [-7.667, 3.606, -5.745], [-5.109, 3.607, -5.746], [-5.11, 0.002, -5.745], [-2.555, -0.008, -5.739], [-6.386, 0.901, -5.741], [-1.276, 5.417, -4.471], [-3.835, 5.417, -4.472], [-2.555, 2.714, -4.472], [-1.283, 1.807, -4.469], [-5.111, 6.323, -4.472], [-3.828, 1.806, -4.47], [-6.388, 5.419, -4.467], [-6.387, 1.803, -4.469], [-0.0, 6.323, -4.471], [-0.002, 2.706, -4.468], [-5.108, 2.707, -4.468], [-2.555, 6.318, -4.464], [-1.278, 4.517, -3.194], [-1.278, 0.903, -3.194], [-6.387, 4.517, -3.194], [-6.387, 0.903, -3.194], [-3.832, 4.517, -3.194], [-3.832, 0.903, -3.194], [0.0, 0.0, -3.194], [0.0, 3.613, -3.194], [-5.11, 0.0, -3.194], [-5.11, 3.613, -3.194], [-2.555, 0.0, -3.194], [-2.555, 3.613, -3.194], [0.0, 6.323, -1.916], [0.0, 2.71, -1.916], [-5.11, 6.323, -1.916], [-5.11, 2.71, -1.916], [-2.555, 6.323, -1.916], [-2.555, 2.71, -1.916], [-6.387, 1.807, -1.916], [-6.387, 5.42, -1.916], [-3.832, 1.807, -1.916], [-3.832, 5.42, -1.916], [-1.278, 1.807, -1.916], [-1.278, 5.42, -1.916], [-6.387, 0.903, -0.639], [-6.387, 4.517, -0.639], [-3.832, 0.903, -0.639], [-3.832, 4.517, -0.639], [-1.278, 0.903, -0.639], [-1.278, 4.517, -0.639], [-5.11, 3.613, -0.639], [-5.11, 7.227, -0.639], [-2.555, 3.613, -0.639], [-2.555, 7.227, -0.639], [0.0, 3.613, -0.639], [0.0, 7.227, -0.639], [-5.11, 2.71, 0.639], [-5.11, 6.323, 0.639], [-2.555, 2.71, 0.639], [-2.555, 6.323, 0.639], [-7.665, 2.71, 0.639], [-7.665, 6.323, 0.639], [-3.832, 5.42, 0.639], [-3.832, 1.807, 0.639], [-1.278, 5.42, 0.639], [-1.278, 1.807, 0.639], [-6.387, 5.42, 0.639], [-6.387, 1.807, 0.639], [-3.832, 4.517, 1.916], [-3.832, 0.903, 1.916], [-1.278, 4.517, 1.916], [-1.278, 0.903, 1.916], [-6.387, 4.517, 1.916], [-6.387, 0.903, 1.916], [-2.555, 0.0, 1.916], [-2.555, 3.613, 1.916], [0.0, 0.0, 1.916], [0.0, 3.613, 1.916], [-5.11, 0.0, 1.916], [-5.11, 3.613, 1.916], [-2.555, 6.323, 3.194], [-2.555, 2.71, 3.194], [0.0, 6.323, 3.194], [0.0, 2.71, 3.194], [-5.11, 6.323, 3.194], [-5.11, 2.71, 3.194], [-1.278, 1.807, 3.194], [-1.278, 5.42, 3.194], [-6.387, 1.807, 3.194], [-6.387, 5.42, 3.194], [-3.832, 1.807, 3.194], [-3.832, 5.42, 3.194], [-7.665, 3.618, 4.46], [-6.388, 0.903, 4.465], [-3.833, 4.518, 4.466], [-6.386, 4.517, 4.467], [0.001, -0.001, 4.475], [-1.276, 0.902, 4.464], [-3.832, 0.906, 4.471], [-1.28, 4.516, 4.466], [-2.555, 0.003, 4.47], [-5.109, 0.002, 4.471], [-2.558, 3.614, 4.473], [-5.107, 3.613, 4.474], [-7.665, 2.712, 5.728], [-6.385, 1.803, 5.741], [-3.833, 5.42, 5.745], [-1.281, 1.803, 5.741], [-6.382, 5.426, 5.745], [-2.551, 2.712, 5.752], [0.001, 6.324, 5.757], [-2.556, 6.323, 5.744], [-1.28, 5.424, 5.744], [-5.113, 2.708, 5.751], [-5.108, 6.324, 5.746], [-3.832, 1.809, 5.751], [-7.662, 3.621, 6.976], [-3.833, 4.52, 7.008], [-1.283, 0.902, 7.012], [-0.001, 0.011, 7.036], [-6.383, 0.902, 7.009], [-2.554, -0.002, 7.029], [-6.388, 4.521, 7.015], [-2.562, 3.619, 7.036], [-5.111, -0.0, 7.032], [-5.102, 3.619, 7.033], [-3.833, 0.897, 7.015], [-1.272, 4.518, 7.015], [-0.003, 2.676, 8.255], [-6.364, 1.814, 8.28], [-1.299, 1.806, 8.291], [-3.838, 5.415, 8.297], [-6.39, 5.431, 8.319], [-1.273, 5.427, 8.31], [-3.827, 1.79, 8.322], [-2.542, 6.292, 8.317], [-5.1, 2.707, 8.313], [-5.121, 6.308, 8.326], [-2.561, 2.709, 8.318], [-7.663, 6.334, 8.348], [-7.669, 3.724, 9.253], [-6.376, 0.964, 9.533], [-3.811, 0.861, 9.532], [-1.286, 0.945, 9.545], [-3.842, 4.537, 9.53], [-7.656, 0.148, 9.607], [-6.455, 4.431, 9.579], [-1.224, 4.433, 9.589], [-2.552, -0.006, 9.59], [-5.096, 3.654, 9.616], [-2.588, 3.663, 9.615], [-5.102, 0.033, 9.609], [-0.083, 5.446, 10.96], [-2.308, 1.695, 11.001], [-5.595, 1.763, 11.078], [-3.893, 5.645, 11.081], [-3.911, 3.124, 11.828], [-5.861, 6.679, 11.873], [-1.973, 6.67, 11.914], [-1.994, 4.283, 12.646], [-5.832, 4.291, 12.642], [-0.09, 0.696, 12.682], [-3.92, 0.605, 12.745], [-2.023, 1.876, 13.444], [-0.082, 5.49, 13.423], [-5.819, 1.881, 13.452], [-3.919, 5.478, 13.5], [-0.089, 3.093, 14.198], [-3.918, 3.096, 14.277], [-5.846, 6.705, 14.296], [-1.993, 6.71, 14.312], [-3.924, 0.683, 15.136], [-1.99, 4.303, 15.091], [-0.084, 0.721, 15.104], [-5.85, 4.297, 15.081], [-2.004, 1.928, 15.898], [-0.088, 5.537, 15.905], [-5.835, 1.932, 15.913], [-3.919, 5.529, 15.924], [-5.841, 6.751, 16.73], [-3.911, 3.152, 16.725], [-1.998, 6.771, 16.755], [-0.095, 3.15, 16.712], [-3.93, 0.77, 17.557], [-2.0, 4.388, 17.56], [-0.077, 0.777, 17.55], [-5.84, 4.38, 17.536], [-0.089, 5.621, 18.372], [-5.836, 2.015, 18.36], [-3.918, 5.619, 18.376], [-2.004, 1.994, 18.352]]}}, {"contact_face": "(110)", "contact_strains_percent": [4.5, 4.5], "area_angstrom2": 36.9, "formula": "Al21B56Co19N56", "electron_barrier_eV": 2.57, "hole_barrier_eV": 3.21, "interface_energy_J_per_m2": 3.71, "k_mesh": [6, 4, 1], "largest_force_eV_per_angstrom": 0.229, "relaxation_settled": true, "thickest_mixed_layer_angstrom": 0.0, "contact_atoms": 40, "contact_atoms_over_3.6_angstrom_from_the_semiconductors": 30, "structure_from_the_learned_potential": {"lattice_angstrom": [[5.11, 0.0, 0.0], [0.0, 7.227, 0.0], [1.27, 1.792, 31.914]], "species": ["Co", "Co", "Al", "Al", "Co", "Al", "Al", "Al", "Co", "Al", "Co", "N", "N", "B", "N", "N", "B", "B", "B", "N", "B", "B", "N", "N", "N", "B", "B", "B", "N", "N", "B", "B", "N", "N", "B", "N", "B", "B", "N", "N", "N", "B", "B", "N", "N", "N", "N", "B", "B", "B", "B", "N", "N", "N", "N", "B", "B", "B", "B", "N", "N", "N", "N", "B", "B", "B", "B", "N", "N", "N", "N", "B", "B", "B", "B", "N", "N", "N", "N", "B", "B", "B", "B", "N", "N", "N", "N", "B", "B", "B", "B", "B", "N", "B", "N", "N", "B", "N", "B", "B", "N", "N", "B", "B", "N", "B", "N", "B", "B", "N", "N", "N", "B", "B", "N", "B", "B", "B", "N", "N", "B", "N", "N", "Co", "Al", "Co", "Al", "Al", "Al", "Co", "Al", "Al", "Co", "Co", "Al", "Al", "Al", "Co", "Co", "Co", "Al", "Al", "Al", "Co", "Co", "Co", "Al", "Al", "Al", "Co", "Co", "Co"], "cartesian_positions_angstrom": [[3.163, 1.176, -12.085], [1.583, 3.667, -12.043], [2.391, 6.02, -12.021], [0.618, 1.243, -12.022], [4.947, 6.054, -12.025], [4.168, 3.588, -12.006], [2.376, 2.366, -10.229], [3.963, 0.043, -10.171], [3.29, 4.62, -10.096], [0.781, 4.991, -10.094], [1.387, 0.065, -10.056], [3.863, 0.821, -8.306], [1.323, 0.874, -8.266], [2.548, 3.692, -8.26], [1.203, 4.454, -8.254], [3.821, 4.495, -8.227], [0.081, 0.055, -8.218], [2.559, 0.052, -8.188], [5.063, 3.759, -8.011], [2.559, 2.681, -7.065], [3.832, 1.778, -7.051], [1.292, 1.815, -7.046], [5.099, 2.665, -7.041], [2.546, 6.282, -7.031], [0.014, 6.3, -7.027], [3.83, 5.441, -7.008], [1.265, 5.416, -7.005], [2.559, 3.601, -5.745], [3.829, 0.884, -5.755], [1.277, 0.896, -5.757], [0.002, -0.007, -5.74], [2.55, -0.012, -5.731], [1.278, 4.5, -5.743], [3.83, 4.508, -5.736], [5.107, 3.615, -5.701], [2.557, 2.695, -4.483], [1.277, 1.795, -4.467], [3.834, 1.794, -4.468], [-0.001, 6.317, -4.475], [2.552, 6.32, -4.468], [5.108, 2.7, -4.472], [1.281, 5.417, -4.461], [3.828, 5.419, -4.458], [3.832, 4.517, -3.194], [3.832, 0.903, -3.194], [1.278, 4.517, -3.194], [1.278, 0.903, -3.194], [0.0, 0.0, -3.194], [0.0, 3.613, -3.194], [2.555, 0.0, -3.194], [2.555, 3.613, -3.194], [0.0, 6.323, -1.916], [0.0, 2.71, -1.916], [2.555, 6.323, -1.916], [2.555, 2.71, -1.916], [1.278, 1.807, -1.916], [1.278, 5.42, -1.916], [3.832, 1.807, -1.916], [3.832, 5.42, -1.916], [1.278, 0.903, -0.639], [1.278, 4.517, -0.639], [3.832, 0.903, -0.639], [3.832, 4.517, -0.639], [2.555, 3.613, -0.639], [2.555, 7.227, -0.639], [5.11, 3.613, -0.639], [5.11, 7.227, -0.639], [2.555, 2.71, 0.639], [2.555, 6.323, 0.639], [0.0, 2.71, 0.639], [0.0, 6.323, 0.639], [3.832, 5.42, 0.639], [3.832, 1.807, 0.639], [1.278, 5.42, 0.639], [1.278, 1.807, 0.639], [3.832, 4.517, 1.916], [3.832, 0.903, 1.916], [1.278, 4.517, 1.916], [1.278, 0.903, 1.916], [0.0, 0.0, 1.916], [0.0, 3.613, 1.916], [2.555, 0.0, 1.916], [2.555, 3.613, 1.916], [0.0, 6.323, 3.194], [0.0, 2.71, 3.194], [2.555, 6.323, 3.194], [2.555, 2.71, 3.194], [1.278, 1.807, 3.194], [1.278, 5.42, 3.194], [3.832, 1.807, 3.194], [3.832, 5.42, 3.194], [2.552, -0.0, 4.46], [1.276, 4.508, 4.472], [-0.003, 0.003, 4.455], [3.827, 0.898, 4.47], [1.274, 0.901, 4.472], [2.558, 3.61, 4.467], [3.834, 4.508, 4.481], [5.109, 3.608, 4.468], [1.272, 5.421, 5.702], [-0.004, 6.322, 5.735], [2.555, 6.307, 5.74], [3.827, 1.797, 5.732], [1.276, 1.807, 5.735], [2.555, 2.707, 5.754], [3.836, 5.407, 5.745], [-0.009, 2.701, 5.758], [2.545, 0.007, 6.997], [5.104, 0.029, 7.009], [1.29, 0.886, 7.022], [3.823, 0.869, 7.03], [1.259, 4.476, 7.045], [2.564, 3.631, 7.041], [5.103, 3.592, 7.055], [3.832, 4.488, 7.057], [1.226, 5.574, 8.008], [3.835, 1.867, 8.187], [1.354, 1.878, 8.209], [5.091, 6.305, 8.222], [2.478, 6.269, 8.242], [3.819, 5.5, 8.25], [2.6, 2.689, 8.258], [0.026, 2.637, 8.306], [2.666, 1.858, 10.047], [2.057, 6.788, 10.086], [4.557, 6.417, 10.09], [0.126, 1.834, 10.166], [3.654, 4.16, 10.215], [0.329, 5.38, 11.998], [1.107, 0.618, 12.019], [1.888, 3.038, 12.011], [3.662, 0.588, 12.014], [2.854, 5.46, 12.036], [4.433, 2.97, 12.077], [1.96, 6.637, 13.99], [3.647, 4.229, 14.0], [0.247, 1.797, 14.003], [4.525, 6.634, 13.998], [1.1, 4.22, 13.979], [2.794, 1.803, 14.004], [0.254, 5.427, 15.953], [1.949, 3.012, 15.953], [3.657, 0.604, 15.953], [2.807, 5.424, 15.953], [4.508, 3.02, 15.954], [1.106, 0.603, 15.953], [3.647, 4.228, 17.906], [0.246, 1.795, 17.903], [1.959, 6.636, 17.916], [1.099, 4.219, 17.928], [2.794, 1.801, 17.903], [4.525, 6.632, 17.909]]}, "structure_relaxed_in_r2scan": {"lattice_angstrom": [[5.11, 0.0, 0.0], [0.0, 7.227, 0.0], [1.278, 1.805, 31.851]], "species": ["Co", "Co", "Al", "Al", "Co", "Al", "Al", "Al", "Co", "Al", "Co", "N", "N", "B", "N", "N", "B", "B", "B", "N", "B", "B", "N", "N", "N", "B", "B", "B", "N", "N", "B", "B", "N", "N", "B", "N", "B", "B", "N", "N", "N", "B", "B", "N", "N", "N", "N", "B", "B", "B", "B", "N", "N", "N", "N", "B", "B", "B", "B", "N", "N", "N", "N", "B", "B", "B", "B", "N", "N", "N", "N", "B", "B", "B", "B", "N", "N", "N", "N", "B", "B", "B", "B", "N", "N", "N", "N", "B", "B", "B", "B", "B", "N", "B", "N", "N", "B", "N", "B", "B", "N", "N", "B", "B", "N", "B", "N", "B", "B", "N", "N", "N", "B", "B", "N", "B", "B", "B", "N", "N", "B", "N", "N", "Co", "Al", "Co", "Al", "Al", "Al", "Co", "Al", "Al", "Co", "Co", "Al", "Al", "Al", "Co", "Co", "Co", "Al", "Al", "Al", "Co", "Co", "Co", "Al", "Al", "Al", "Co", "Co", "Co"], "cartesian_positions_angstrom": [[3.156, 1.19, -12.082], [1.584, 3.69, -12.043], [2.378, 6.041, -11.993], [0.61, 1.254, -11.993], [4.928, 6.055, -12.013], [4.171, 3.587, -11.974], [2.382, 2.384, -10.231], [3.961, 0.067, -10.16], [3.294, 4.634, -10.089], [0.776, 4.991, -10.088], [1.378, 0.058, -10.04], [3.862, 0.847, -8.3], [1.325, 0.905, -8.258], [2.539, 3.687, -8.271], [1.196, 4.458, -8.247], [3.814, 4.493, -8.22], [0.084, 0.089, -8.236], [2.555, 0.048, -8.237], [5.058, 3.76, -8.015], [2.563, 2.696, -7.049], [3.828, 1.784, -7.06], [1.299, 1.826, -7.052], [5.098, 2.677, -7.026], [2.547, 6.299, -7.038], [0.013, 6.324, -7.031], [3.828, 5.456, -7.029], [1.262, 5.428, -7.02], [2.563, 3.614, -5.753], [3.831, 0.895, -5.75], [1.283, 0.907, -5.749], [0.006, 0.007, -5.749], [2.552, -0.002, -5.751], [1.279, 4.511, -5.738], [3.837, 4.521, -5.736], [5.108, 3.618, -5.711], [2.558, 2.708, -4.476], [1.282, 1.804, -4.474], [3.829, 1.801, -4.474], [0.002, 6.326, -4.47], [2.554, 6.326, -4.47], [5.108, 2.704, -4.466], [1.28, 5.423, -4.467], [3.832, 5.426, -4.467], [3.832, 4.517, -3.194], [3.832, 0.903, -3.194], [1.278, 4.517, -3.194], [1.278, 0.903, -3.194], [0.0, 0.0, -3.194], [0.0, 3.613, -3.194], [2.555, 0.0, -3.194], [2.555, 3.613, -3.194], [0.0, 6.323, -1.916], [0.0, 2.71, -1.916], [2.555, 6.323, -1.916], [2.555, 2.71, -1.916], [1.278, 1.807, -1.916], [1.278, 5.42, -1.916], [3.832, 1.807, -1.916], [3.832, 5.42, -1.916], [1.278, 0.903, -0.639], [1.278, 4.517, -0.639], [3.832, 0.903, -0.639], [3.832, 4.517, -0.639], [2.555, 3.613, -0.639], [2.555, 7.227, -0.639], [5.11, 3.613, -0.639], [5.11, 7.227, -0.639], [2.555, 2.71, 0.639], [2.555, 6.323, 0.639], [0.0, 2.71, 0.639], [0.0, 6.323, 0.639], [3.832, 5.42, 0.639], [3.832, 1.807, 0.639], [1.278, 5.42, 0.639], [1.278, 1.807, 0.639], [3.832, 4.517, 1.916], [3.832, 0.903, 1.916], [1.278, 4.517, 1.916], [1.278, 0.903, 1.916], [0.0, 0.0, 1.916], [0.0, 3.613, 1.916], [2.555, 0.0, 1.916], [2.555, 3.613, 1.916], [0.0, 6.323, 3.194], [0.0, 2.71, 3.194], [2.555, 6.323, 3.194], [2.555, 2.71, 3.194], [1.278, 1.807, 3.194], [1.278, 5.42, 3.194], [3.832, 1.807, 3.194], [3.832, 5.42, 3.194], [2.556, 0.0, 4.468], [1.277, 4.509, 4.464], [-0.004, 0.004, 4.468], [3.83, 0.905, 4.47], [1.277, 0.903, 4.469], [2.559, 3.61, 4.475], [3.835, 4.512, 4.473], [5.107, 3.607, 4.475], [1.272, 5.423, 5.708], [0.001, 6.327, 5.74], [2.553, 6.316, 5.741], [3.829, 1.804, 5.751], [1.283, 1.812, 5.747], [2.56, 2.713, 5.753], [3.838, 5.419, 5.748], [-0.002, 2.701, 5.752], [2.538, 0.011, 7.019], [5.105, 0.041, 7.028], [1.29, 0.908, 7.032], [3.823, 0.882, 7.04], [1.266, 4.487, 7.025], [2.577, 3.636, 7.053], [5.106, 3.593, 7.059], [3.841, 4.506, 7.048], [1.225, 5.57, 8.013], [3.834, 1.858, 8.237], [1.362, 1.9, 8.236], [5.091, 6.303, 8.218], [2.474, 6.266, 8.244], [3.816, 5.497, 8.269], [2.603, 2.714, 8.258], [0.03, 2.657, 8.3], [2.656, 1.864, 10.039], [2.055, 6.797, 10.087], [4.572, 6.439, 10.087], [0.129, 1.872, 10.159], [3.662, 4.19, 10.228], [0.339, 5.393, 11.972], [1.096, 0.634, 12.012], [1.889, 3.06, 11.992], [3.656, 0.62, 11.992], [2.863, 5.496, 12.041], [4.434, 2.996, 12.08], [1.958, 6.661, 13.973], [3.65, 4.25, 13.977], [0.244, 1.817, 13.982], [4.529, 6.649, 13.969], [1.102, 4.243, 13.957], [2.785, 1.828, 13.977], [0.254, 5.452, 15.925], [1.949, 3.031, 15.925], [3.658, 0.624, 15.925], [2.805, 5.444, 15.925], [4.51, 3.044, 15.925], [1.105, 0.626, 15.925], [3.65, 4.25, 17.872], [0.244, 1.816, 17.867], [1.958, 6.661, 17.876], [1.102, 4.243, 17.892], [2.785, 1.828, 17.872], [4.529, 6.649, 17.881]]}}], "notes_on_the_results": {"notes": ["the search could add or remove atoms at the chemical potentials given, as if from a reservoir, and the interface energy includes what that gained; had the two crystals been their only source, with pure elements left over, the same cells would give 4.13 J/m², or less if those elements reacted in turn"]}, "run_times": ["structure search with the learned potential PET-MAD, 3 runs (152 to 250 atoms): 1,022 to 1,313 s each on 16 vCPUs (AMD EPYC).", "r²SCAN relaxation in our DFT code, 3 runs (152 to 250 atoms): 347 to 504 s each on 16 vCPUs (AMD EPYC).", "r²SCAN single point in our DFT code (214 atoms): 527 s on 16 vCPUs (AMD EPYC).", "r²SCAN single point in our DFT code, 2 runs (152 to 250 atoms): 91 to 185 s each on 16 vCPUs (AMD EPYC, Intel Xeon)."]}